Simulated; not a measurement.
{"material": "amorphous Ga₀.₈Zr₀.₂O₁.₆ on 4H-SiC", "family": "amorphous insulators on GaN and silicon carbide", "design": {"channel": "4H-SiC", "host": "Ga", "guest": "Zr", "share": 0.2, "nitrogen": 0}, "what": "one periodic stack of amorphous Ga₀.₈Zr₀.₂O₁.₆ and 4H-SiC(0001), with two interfaces", "formula": "Ga32Zr8C120H24O76Si120", "method": "Quenched from the melt with the learned potential PET-MAD, and partly relaxed in r²SCAN with the channel's inner planes held. The barriers use this stack's line-up, HSE06 edges for the channel, and dielectric-dependent PBE0 edges for the vibrating glass. The channel is two mirrored halves, whose backs are capped with hydrogen and face each other across a gap.", "check_against_measurements": {"summary": "Barriers for holes were compared with 18 photoemission values from three groups, mostly of simple oxides on GaN. A change of insulator within one group's values was 0.63 eV off, against 1.03 eV for predicting no change, but among the metal oxides alone it was hardly better than predicting no change. Barriers for electrons failed the same check (1.6 eV off, no better than no change), and oxynitrides, the interface's own dipole and the other properties are unchecked.", "properties": {"barrier for holes": {"bar": "missed, with an error in a change of 0.63 eV, where 0.5 was allowed and predicting no change gives 1.03", "least_change_taken_as_resolved": "0.65 eV"}}, "failed": {"barrier for electrons": "an error in a change of 1.63 eV, against a bar of 0.50 and 1.60 for predicting no change"}}, "known_limit": "Against 12 measured cases on GaN and SiC, ten of this method's conduction edges were within about 0.8 eV, as often high as low. MgO's was about 3 eV too low, and that of an oxide of Al and Ti 1.5 eV too high. So a change in the barrier for electrons between insulators was no better than predicting none.", "caveats": ["By our own rule, a cell is partly crystallised if its cations' strongest Bragg peak is over half a perfect crystal's. Glassy ones have 0.15 to 0.4 of it, and some lie between.", "The hybrid's gaps of these glasses can miss those of real films by about 2 eV either way. Silica's is 9.9 eV against a measured 8.9 (Afanas'ev and Stesmans, 2000), and MgO's barriers on GaN are 2.3 eV for holes and 0.1 for electrons, against a measured 1.2 and 2.8 (Supardan and colleagues, 2019)."], "quench_ps": 14.4, "partly_crystallised": false, "strongest_bragg_peak_of_the_cations": 0.213, "barriers_ev": {"electrons": -0.107, "holes": 2.096}, "r2scan_gap_at_one_k_point_ev": 2.658, "largest_force_left_ev_angstrom": 0.101, "structure_from_learned_potential": {"lattice_angstrom": [[9.228, 5.328, 0.0], [-9.228, 5.328, 0.0], [0.0, 0.0, 44.482]], "sites_fractional": [["Si", 0.9998, 0.5034, 0.6165], ["Si", 0.167, 0.8347, 0.6181], ["Si", 0.0024, 0.0018, 0.6156], ["Si", 0.1665, 0.332, 0.6167], ["Si", 0.3303, 0.6652, 0.6163], ["Si", 0.3346, 0.1688, 0.6173], ["Si", 0.4984, 0.5003, 0.6147], ["Si", 0.668, 0.8332, 0.6143], ["Si", 0.5004, 0.0005, 0.6163], ["Si", 0.6684, 0.336, 0.6159], ["Si", 0.8318, 0.6654, 0.6148], ["Si", 0.8342, 0.1653, 0.6161], ["C", 0.1667, 0.6693, 0.6025], ["C", 0.3334, 0.0007, 0.603], ["C", 0.1682, 0.1681, 0.6018], ["C", 0.3308, 0.4989, 0.602], ["C", 0.4994, 0.8322, 0.6022], ["C", 0.5001, 0.3338, 0.6023], ["C", 0.666, 0.6667, 0.6011], ["C", 0.8346, 0.0003, 0.6015], ["C", 0.6683, 0.1675, 0.6024], ["C", 0.8343, 0.501, 0.6011], ["C", 0.0007, 0.8337, 0.6027], ["C", 0.0, 0.334, 0.6033], ["Si", 0.1666, 0.6676, 0.5598], ["Si", 0.333, 0.9999, 0.5601], ["Si", 0.1672, 0.1671, 0.5596], ["Si", 0.3324, 0.4994, 0.5595], ["Si", 0.4995, 0.833, 0.5595], ["Si", 0.4996, 0.3329, 0.5597], ["Si", 0.6665, 0.6666, 0.5589], ["Si", 0.8337, 0.0002, 0.5592], ["Si", 0.6671, 0.1669, 0.5597], ["Si", 0.8337, 0.5002, 0.5592], ["Si", 0.0006, 0.8334, 0.5598], ["Si", 0.9998, 0.3333, 0.5599], ["C", 0.1667, 0.5, 0.5454], ["C", 0.3333, 0.8333, 0.5454], ["C", 0.1667, 1.0, 0.5454], ["C", 0.3333, 0.3333, 0.5454], ["C", 0.5, 0.6667, 0.5454], ["C", 0.5, 0.1667, 0.5454], ["C", 0.6667, 0.5, 0.5454], ["C", 0.8333, 0.8333, 0.5454], ["C", 0.6667, 1.0, 0.5454], ["C", 0.8333, 0.3333, 0.5454], ["C", 0.0, 0.6667, 0.5454], ["C", 0.0, 0.1667, 0.5454], ["Si", 0.1667, 0.5, 0.5029], ["Si", 0.3333, 0.8333, 0.5029], ["Si", 0.1667, 1.0, 0.5029], ["Si", 0.3333, 0.3333, 0.5029], ["Si", 0.5, 0.6667, 0.5029], ["Si", 0.5, 0.1667, 0.5029], ["Si", 0.6667, 0.5, 0.5029], ["Si", 0.8333, 0.8333, 0.5029], ["Si", 0.6667, 1.0, 0.5029], ["Si", 0.8333, 0.3333, 0.5029], ["Si", 0.0, 0.6667, 0.5029], ["Si", 0.0, 0.1667, 0.5029], ["C", 0.1667, 0.6667, 0.4887], ["C", 0.3333, 0.0, 0.4887], ["C", 0.1667, 0.1667, 0.4887], ["C", 0.3333, 0.5, 0.4887], ["C", 0.5, 0.8333, 0.4887], ["C", 0.5, 0.3333, 0.4887], ["C", 0.6667, 0.6667, 0.4887], ["C", 0.8333, 0.0, 0.4887], ["C", 0.6667, 0.1667, 0.4887], ["C", 0.8333, 0.5, 0.4887], ["C", 0.0, 0.8333, 0.4887], ["C", 0.0, 0.3333, 0.4887], ["Si", 0.1667, 0.6667, 0.4463], ["Si", 0.3333, 0.0, 0.4463], ["Si", 0.1667, 0.1667, 0.4463], ["Si", 0.3333, 0.5, 0.4463], ["Si", 0.5, 0.8333, 0.4463], ["Si", 0.5, 0.3333, 0.4463], ["Si", 0.6667, 0.6667, 0.4463], ["Si", 0.8333, 0.0, 0.4463], ["Si", 0.6667, 0.1667, 0.4463], ["Si", 0.8333, 0.5, 0.4463], ["Si", 0.0, 0.8333, 0.4463], ["Si", 0.0, 0.3333, 0.4463], ["C", 1.0, 0.5, 0.4322], ["C", 0.1667, 0.8333, 0.4322], ["C", 0.0, 0.0, 0.4322], ["C", 0.1667, 0.3333, 0.4322], ["C", 0.3333, 0.6667, 0.4322], ["C", 0.3333, 0.1667, 0.4322], ["C", 0.5, 0.5, 0.4322], ["C", 0.6667, 0.8333, 0.4322], ["C", 0.5, 1.0, 0.4322], ["C", 0.6667, 0.3333, 0.4322], ["C", 0.8333, 0.6667, 0.4322], ["C", 0.8333, 0.1667, 0.4322], ["Si", 1.0, 0.5, 0.3897], ["Si", 0.1667, 0.8333, 0.3897], ["Si", 0.0, 0.0, 0.3897], ["Si", 0.1667, 0.3333, 0.3897], ["Si", 0.3333, 0.6667, 0.3897], ["Si", 0.3333, 0.1667, 0.3897], ["Si", 0.5, 0.5, 0.3897], ["Si", 0.6667, 0.8333, 0.3897], ["Si", 0.5, 1.0, 0.3897], ["Si", 0.6667, 0.3333, 0.3897], ["Si", 0.8333, 0.6667, 0.3897], ["Si", 0.8333, 0.1667, 0.3897], ["C", 0.1667, 0.6667, 0.3755], ["C", 0.3333, 0.0, 0.3755], ["C", 0.1667, 0.1667, 0.3755], ["C", 0.3333, 0.5, 0.3755], ["C", 0.5, 0.8333, 0.3755], ["C", 0.5, 0.3333, 0.3755], ["C", 0.6667, 0.6667, 0.3755], ["C", 0.8333, 0.0, 0.3755], ["C", 0.6667, 0.1667, 0.3755], ["C", 0.8333, 0.5, 0.3755], ["C", 0.0, 0.8333, 0.3755], ["C", 0.0, 0.3333, 0.3755], ["H", 0.1667, 0.6667, 0.3514], ["H", 0.3333, 0.0, 0.3514], ["H", 0.1667, 0.1667, 0.3514], ["H", 0.3333, 0.5, 0.3514], ["H", 0.5, 0.8333, 0.3514], ["H", 0.5, 0.3333, 0.3514], ["H", 0.6667, 0.6667, 0.3514], ["H", 0.8333, 0.0, 0.3514], ["H", 0.6667, 0.1667, 0.3514], ["H", 0.8333, 0.5, 0.3514], ["H", 0.0, 0.8333, 0.3514], ["H", 0.0, 0.3333, 0.3514], ["Si", 0.9942, 0.5027, 0.0004], ["Si", 0.1634, 0.8357, 0.9997], ["Si", 0.9946, 0.0044, 0.9988], ["Si", 0.1605, 0.3319, 0.9999], ["Si", 0.3282, 0.665, 0.9996], ["Si", 0.3318, 0.1686, 0.9996], ["Si", 0.4977, 0.5038, 0.9984], ["Si", 0.6632, 0.8349, 0.9999], ["Si", 0.4961, 0.0011, 0.0014], ["Si", 0.6657, 0.3371, 0.0016], ["Si", 0.8288, 0.6673, 0.9992], ["Si", 0.8293, 0.1702, 0.0005], ["C", 0.1635, 0.6678, 0.0133], ["C", 0.3296, 0.0013, 0.0146], ["C", 0.1628, 0.1673, 0.0136], ["C", 0.3285, 0.4991, 0.0135], ["C", 0.4942, 0.8314, 0.0139], ["C", 0.4973, 0.3364, 0.0133], ["C", 0.6638, 0.6683, 0.014], ["C", 0.8302, 0.0031, 0.0134], ["C", 0.6642, 0.1686, 0.0151], ["C", 0.8317, 0.5035, 0.0149], ["C", 0.9959, 0.837, 0.013], ["C", 0.9965, 0.3361, 0.0141], ["Si", 0.1665, 0.667, 0.0564], ["Si", 0.3325, 0.0002, 0.0566], ["Si", 0.166, 0.1666, 0.0563], ["Si", 0.3327, 0.4998, 0.0562], ["Si", 0.4986, 0.8323, 0.0565], ["Si", 0.4993, 0.334, 0.0562], ["Si", 0.6662, 0.6667, 0.0562], ["Si", 0.8331, 0.0003, 0.0564], ["Si", 0.6665, 0.1671, 0.057], ["Si", 0.8333, 0.5008, 0.0569], ["Si", 0.9992, 0.8344, 0.056], ["Si", 0.9995, 0.334, 0.0567], ["C", 0.1667, 0.5, 0.0706], ["C", 0.3333, 0.8333, 0.0706], ["C", 0.1667, 1.0, 0.0706], ["C", 0.3333, 0.3333, 0.0706], ["C", 0.5, 0.6667, 0.0706], ["C", 0.5, 0.1667, 0.0706], ["C", 0.6667, 0.5, 0.0706], ["C", 0.8333, 0.8333, 0.0706], ["C", 0.6667, 1.0, 0.0706], ["C", 0.8333, 0.3333, 0.0706], ["C", 0.0, 0.6667, 0.0706], ["C", 0.0, 0.1667, 0.0706], ["Si", 0.1667, 0.5, 0.1132], ["Si", 0.3333, 0.8333, 0.1132], ["Si", 0.1667, 1.0, 0.1132], ["Si", 0.3333, 0.3333, 0.1132], ["Si", 0.5, 0.6667, 0.1132], ["Si", 0.5, 0.1667, 0.1132], ["Si", 0.6667, 0.5, 0.1132], ["Si", 0.8333, 0.8333, 0.1132], ["Si", 0.6667, 1.0, 0.1132], ["Si", 0.8333, 0.3333, 0.1132], ["Si", 0.0, 0.6667, 0.1132], ["Si", 0.0, 0.1667, 0.1132], ["C", 0.1667, 0.6667, 0.1274], ["C", 0.3333, 0.0, 0.1274], ["C", 0.1667, 0.1667, 0.1274], ["C", 0.3333, 0.5, 0.1274], ["C", 0.5, 0.8333, 0.1274], ["C", 0.5, 0.3333, 0.1274], ["C", 0.6667, 0.6667, 0.1274], ["C", 0.8333, 0.0, 0.1274], ["C", 0.6667, 0.1667, 0.1274], ["C", 0.8333, 0.5, 0.1274], ["C", 0.0, 0.8333, 0.1274], ["C", 0.0, 0.3333, 0.1274], ["Si", 0.1667, 0.6667, 0.1698], ["Si", 0.3333, 0.0, 0.1698], ["Si", 0.1667, 0.1667, 0.1698], ["Si", 0.3333, 0.5, 0.1698], ["Si", 0.5, 0.8333, 0.1698], ["Si", 0.5, 0.3333, 0.1698], ["Si", 0.6667, 0.6667, 0.1698], ["Si", 0.8333, 0.0, 0.1698], ["Si", 0.6667, 0.1667, 0.1698], ["Si", 0.8333, 0.5, 0.1698], ["Si", 0.0, 0.8333, 0.1698], ["Si", 0.0, 0.3333, 0.1698], ["C", 1.0, 0.5, 0.1838], ["C", 0.1667, 0.8333, 0.1838], ["C", 0.0, 0.0, 0.1838], ["C", 0.1667, 0.3333, 0.1838], ["C", 0.3333, 0.6667, 0.1838], ["C", 0.3333, 0.1667, 0.1838], ["C", 0.5, 0.5, 0.1838], ["C", 0.6667, 0.8333, 0.1838], ["C", 0.5, 1.0, 0.1838], ["C", 0.6667, 0.3333, 0.1838], ["C", 0.8333, 0.6667, 0.1838], ["C", 0.8333, 0.1667, 0.1838], ["Si", 1.0, 0.5, 0.2264], ["Si", 0.1667, 0.8333, 0.2264], ["Si", 0.0, 0.0, 0.2264], ["Si", 0.1667, 0.3333, 0.2264], ["Si", 0.3333, 0.6667, 0.2264], ["Si", 0.3333, 0.1667, 0.2264], ["Si", 0.5, 0.5, 0.2264], ["Si", 0.6667, 0.8333, 0.2264], ["Si", 0.5, 1.0, 0.2264], ["Si", 0.6667, 0.3333, 0.2264], ["Si", 0.8333, 0.6667, 0.2264], ["Si", 0.8333, 0.1667, 0.2264], ["C", 0.1667, 0.6667, 0.2406], ["C", 0.3333, 0.0, 0.2406], ["C", 0.1667, 0.1667, 0.2406], ["C", 0.3333, 0.5, 0.2406], ["C", 0.5, 0.8333, 0.2406], ["C", 0.5, 0.3333, 0.2406], ["C", 0.6667, 0.6667, 0.2406], ["C", 0.8333, 0.0, 0.2406], ["C", 0.6667, 0.1667, 0.2406], ["C", 0.8333, 0.5, 0.2406], ["C", 0.0, 0.8333, 0.2406], ["C", 0.0, 0.3333, 0.2406], ["H", 0.1667, 0.6667, 0.2647], ["H", 0.3333, 0.0, 0.2647], ["H", 0.1667, 0.1667, 0.2647], ["H", 0.3333, 0.5, 0.2647], ["H", 0.5, 0.8333, 0.2647], ["H", 0.5, 0.3333, 0.2647], ["H", 0.6667, 0.6667, 0.2647], ["H", 0.8333, 0.0, 0.2647], ["H", 0.6667, 0.1667, 0.2647], ["H", 0.8333, 0.5, 0.2647], ["H", 0.0, 0.8333, 0.2647], ["H", 0.0, 0.3333, 0.2647], ["Ga", 0.1998, 0.6803, 0.6831], ["Zr", 0.7989, 0.2169, 0.8086], ["Zr", 0.1139, 0.3829, 0.8634], ["O", 0.6646, 0.9978, 0.7113], ["Ga", 0.0015, 0.815, 0.8871], ["O", 0.1574, 0.3072, 0.753], ["Zr", 0.5153, 0.2393, 0.783], ["Ga", 0.451, 0.7286, 0.8709], ["Ga", 0.3634, 0.4058, 0.7478], ["O", 0.9403, 0.2704, 0.7076], ["O", 0.0037, 0.0229, 0.9604], ["O", 0.2062, 0.5173, 0.7019], ["O", 0.1663, 0.3305, 0.6545], ["O", 0.7948, 0.993, 0.8152], ["O", 0.0279, 0.7251, 0.8144], ["O", 0.1688, 0.823, 0.8711], ["Ga", 0.0098, 0.1845, 0.6786], ["O", 0.2556, 0.6073, 0.8701], ["O", 0.0241, 0.6311, 0.7053], ["O", 0.506, 0.0137, 0.9653], ["O", 0.7353, 0.3764, 0.7973], ["O", 0.677, 0.836, 0.6523], ["O", 0.33, 0.1686, 0.654], ["O", 0.078, 0.0869, 0.7039], ["Zr", 0.5133, 0.7831, 0.7324], ["O", 0.7609, 0.7119, 0.8055], ["Ga", 0.3121, 0.9973, 0.8879], ["O", 0.8648, 0.6206, 0.7619], ["Ga", 0.0408, 0.6696, 0.7461], ["O", 0.7016, 0.319, 0.7094], ["O", 0.5119, 0.9179, 0.8572], ["O", 0.377, 0.3749, 0.7052], ["O", 0.7541, 0.5401, 0.8472], ["Ga", 0.1735, 0.0141, 0.675], ["Ga", 0.3445, 0.9361, 0.738], ["O", 0.1609, 0.8412, 0.9631], ["Ga", 0.8384, 0.5264, 0.9381], ["O", 0.5795, 0.1005, 0.8043], ["Ga", 0.8117, 0.8836, 0.785], ["O", 0.6805, 0.3435, 0.965], ["O", 0.9969, 0.5167, 0.6531], ["Ga", 0.8169, 0.4435, 0.8727], ["O", 0.068, 0.3829, 0.9115], ["Ga", 0.416, 0.9678, 0.8245], ["O", 0.7368, 0.2475, 0.855], ["O", 0.6588, 0.8364, 0.9637], ["O", 0.8129, 0.6549, 0.6517], ["Ga", 0.633, 0.0867, 0.8771], ["O", 0.8349, 0.1439, 0.654], ["O", 0.7535, 0.367, 0.9116], ["Ga", 0.1659, 0.0023, 0.9481], ["Ga", 0.7249, 0.6973, 0.8469], ["Ga", 0.9476, 0.0498, 0.8449], ["O", 0.2952, 0.7716, 0.8173], ["Ga", 0.7069, 0.6142, 0.7442], ["O", 0.2784, 0.3334, 0.8566], ["Ga", 0.3396, 0.4957, 0.6789], ["O", 0.8259, 0.6552, 0.9629], ["O", 0.7315, 0.5989, 0.7034], ["O", 0.3187, 0.0477, 0.7997], ["O", 0.0062, 0.977, 0.7718], ["O", 0.5132, 0.666, 0.6974], ["Ga", 0.1226, 0.1203, 0.7445], ["O", 0.2468, 0.5005, 0.813], ["Ga", 0.3917, 0.4764, 0.8272], ["Ga", 0.7508, 0.1882, 0.7275], ["O", 0.5159, 0.1272, 0.7439], ["Ga", 0.1175, 0.913, 0.7956], ["O", 0.495, 0.5173, 0.9621], ["Zr", 0.8303, 0.4945, 0.6817], ["O", 0.3099, 0.0407, 0.7049], ["O", 0.1023, 0.0349, 0.8296], ["O", 0.5581, 0.4263, 0.7522], ["Ga", 0.2886, 0.6463, 0.7846], ["O", 0.9943, 0.5078, 0.9623], ["O", 0.35, 0.8092, 0.7089], ["O", 0.3238, 0.162, 0.963], ["O", 0.5324, 0.6458, 0.845], ["O", 0.8282, 0.1768, 0.9632], ["O", 0.1653, 0.839, 0.6557], ["O", 0.4152, 0.8357, 0.7649], ["O", 0.8716, 0.8558, 0.8667], ["Zr", 0.9602, 0.1663, 0.9262], ["O", 0.5117, 0.9997, 0.6528], ["Ga", 0.8354, 0.5792, 0.8053], ["O", 0.982, 0.2423, 0.8319], ["Ga", 0.657, 0.6655, 0.6731], ["O", 0.1094, 0.5525, 0.761], ["O", 0.4894, 0.0672, 0.9061], ["Ga", 0.1427, 0.6782, 0.8443], ["O", 0.1508, 0.9907, 0.9074], ["O", 0.7565, 0.1004, 0.9096], ["O", 0.0134, 0.0138, 0.6524], ["O", 0.6796, 0.35, 0.6521], ["O", 0.3162, 0.6504, 0.653], ["Ga", 0.5178, 0.6811, 0.9434], ["Ga", 0.6563, 0.9881, 0.6707], ["O", 0.3207, 0.6489, 0.961], ["Zr", 0.4672, 0.2458, 0.7106], ["O", 0.534, 0.7227, 0.9052], ["Ga", 0.2904, 0.1805, 0.8351], ["O", 0.0063, 0.1472, 0.884], ["O", 0.7046, 0.7891, 0.7504], ["O", 0.4969, 0.5131, 0.6516], ["O", 0.4249, 0.337, 0.8098], ["O", 0.3924, 0.1029, 0.8539], ["O", 0.3259, 0.2038, 0.7511], ["O", 0.4044, 0.59, 0.7587], ["O", 0.1389, 0.3275, 0.9627], ["Ga", 0.1489, 0.4937, 0.9452], ["O", 0.1631, 0.8583, 0.756], ["Ga", 0.0859, 0.4086, 0.733], ["Zr", 0.6463, 0.1693, 0.9386], ["O", 0.8267, 0.2076, 0.7647], ["O", 0.9923, 0.4912, 0.8524], ["O", 0.9101, 0.6329, 0.9023]]}, "structure_after_r2scan": {"lattice_angstrom": [[9.228, 5.328, 0.0], [-9.228, 5.328, 0.0], [0.0, 0.0, 44.482]], "sites_fractional": [["Si", 0.0005, 0.5005, 0.6161], ["Si", 0.1676, 0.834, 0.6179], ["Si", 0.0027, 0.0011, 0.6155], ["Si", 0.1686, 0.3306, 0.6167], ["Si", 0.331, 0.6633, 0.6165], ["Si", 0.3356, 0.1669, 0.6171], ["Si", 0.4998, 0.4987, 0.6144], ["Si", 0.669, 0.8313, 0.6145], ["Si", 0.5023, 0.9995, 0.6168], ["Si", 0.6682, 0.3347, 0.6164], ["Si", 0.8337, 0.6646, 0.6148], ["Si", 0.8352, 0.1639, 0.6163], ["C", 0.1674, 0.6678, 0.6027], ["C", 0.3351, 0.9994, 0.603], ["C", 0.1691, 0.1666, 0.6017], ["C", 0.3323, 0.498, 0.602], ["C", 0.5001, 0.8308, 0.6026], ["C", 0.5008, 0.3324, 0.6021], ["C", 0.6674, 0.6653, 0.6011], ["C", 0.8348, 0.9989, 0.6015], ["C", 0.6692, 0.167, 0.6028], ["C", 0.8347, 0.4993, 0.6013], ["C", 0.0012, 0.8331, 0.6026], ["C", 0.0015, 0.3322, 0.6032], ["Si", 0.1668, 0.6675, 0.5599], ["Si", 0.3335, 0.9997, 0.5601], ["Si", 0.1674, 0.1669, 0.5596], ["Si", 0.3325, 0.4992, 0.5595], ["Si", 0.4996, 0.8327, 0.5598], ["Si", 0.4998, 0.3326, 0.5596], ["Si", 0.6668, 0.6665, 0.559], ["Si", 0.8337, 0.9999, 0.5592], ["Si", 0.6673, 0.1669, 0.5599], ["Si", 0.8335, 0.4997, 0.5593], ["Si", 0.0007, 0.8334, 0.5598], ["Si", 0.0001, 0.3328, 0.5599], ["C", 0.1667, 0.5, 0.5454], ["C", 0.3333, 0.8333, 0.5454], ["C", 0.1667, 1.0, 0.5454], ["C", 0.3333, 0.3333, 0.5454], ["C", 0.5, 0.6667, 0.5454], ["C", 0.5, 0.1667, 0.5454], ["C", 0.6667, 0.5, 0.5454], ["C", 0.8333, 0.8333, 0.5454], ["C", 0.6667, 1.0, 0.5454], ["C", 0.8333, 0.3333, 0.5454], ["C", 0.0, 0.6667, 0.5454], ["C", 0.0, 0.1667, 0.5454], ["Si", 0.1667, 0.5, 0.5029], ["Si", 0.3333, 0.8333, 0.5029], ["Si", 0.1667, 1.0, 0.5029], ["Si", 0.3333, 0.3333, 0.5029], ["Si", 0.5, 0.6667, 0.5029], ["Si", 0.5, 0.1667, 0.5029], ["Si", 0.6667, 0.5, 0.5029], ["Si", 0.8333, 0.8333, 0.5029], ["Si", 0.6667, 1.0, 0.5029], ["Si", 0.8333, 0.3333, 0.5029], ["Si", 0.0, 0.6667, 0.5029], ["Si", 0.0, 0.1667, 0.5029], ["C", 0.1667, 0.6667, 0.4887], ["C", 0.3333, 0.0, 0.4887], ["C", 0.1667, 0.1667, 0.4887], ["C", 0.3333, 0.5, 0.4887], ["C", 0.5, 0.8333, 0.4887], ["C", 0.5, 0.3333, 0.4887], ["C", 0.6667, 0.6667, 0.4887], ["C", 0.8333, 0.0, 0.4887], ["C", 0.6667, 0.1667, 0.4887], ["C", 0.8333, 0.5, 0.4887], ["C", 0.0, 0.8333, 0.4887], ["C", 0.0, 0.3333, 0.4887], ["Si", 0.1667, 0.6667, 0.4463], ["Si", 0.3333, 0.0, 0.4463], ["Si", 0.1667, 0.1667, 0.4463], ["Si", 0.3333, 0.5, 0.4463], ["Si", 0.5, 0.8333, 0.4463], ["Si", 0.5, 0.3333, 0.4463], ["Si", 0.6667, 0.6667, 0.4463], ["Si", 0.8333, 0.0, 0.4463], ["Si", 0.6667, 0.1667, 0.4463], ["Si", 0.8333, 0.5, 0.4463], ["Si", 0.0, 0.8333, 0.4463], ["Si", 0.0, 0.3333, 0.4463], ["C", 1.0, 0.5, 0.4322], ["C", 0.1667, 0.8333, 0.4322], ["C", 0.0, 0.0, 0.4322], ["C", 0.1667, 0.3333, 0.4322], ["C", 0.3333, 0.6667, 0.4322], ["C", 0.3333, 0.1667, 0.4322], ["C", 0.5, 0.5, 0.4322], ["C", 0.6667, 0.8333, 0.4322], ["C", 0.5, 1.0, 0.4322], ["C", 0.6667, 0.3333, 0.4322], ["C", 0.8333, 0.6667, 0.4322], ["C", 0.8333, 0.1667, 0.4322], ["Si", 1.0, 0.5, 0.3897], ["Si", 0.1667, 0.8333, 0.3897], ["Si", 0.0, 0.0, 0.3897], ["Si", 0.1667, 0.3333, 0.3897], ["Si", 0.3333, 0.6667, 0.3897], ["Si", 0.3333, 0.1667, 0.3897], ["Si", 0.5, 0.5, 0.3897], ["Si", 0.6667, 0.8333, 0.3897], ["Si", 0.5, 1.0, 0.3897], ["Si", 0.6667, 0.3333, 0.3897], ["Si", 0.8333, 0.6667, 0.3897], ["Si", 0.8333, 0.1667, 0.3897], ["C", 0.1667, 0.6667, 0.3755], ["C", 0.3333, 0.0, 0.3755], ["C", 0.1667, 0.1667, 0.3755], ["C", 0.3333, 0.5, 0.3755], ["C", 0.5, 0.8333, 0.3755], ["C", 0.5, 0.3333, 0.3755], ["C", 0.6667, 0.6667, 0.3755], ["C", 0.8333, 0.0, 0.3755], ["C", 0.6667, 0.1667, 0.3755], ["C", 0.8333, 0.5, 0.3755], ["C", 0.0, 0.8333, 0.3755], ["C", 0.0, 0.3333, 0.3755], ["H", 0.1667, 0.6667, 0.3514], ["H", 0.3333, 0.0, 0.3514], ["H", 0.1667, 0.1667, 0.3514], ["H", 0.3333, 0.5, 0.3514], ["H", 0.5, 0.8333, 0.3514], ["H", 0.5, 0.3333, 0.3514], ["H", 0.6667, 0.6667, 0.3514], ["H", 0.8333, 0.0, 0.3514], ["H", 0.6667, 0.1667, 0.3514], ["H", 0.8333, 0.5, 0.3514], ["H", 0.0, 0.8333, 0.3514], ["H", 0.0, 0.3333, 0.3514], ["Si", 0.9965, 0.501, 0.0006], ["Si", 0.1654, 0.834, 0.9998], ["Si", 0.9977, 0.0025, 0.9989], ["Si", 0.1628, 0.3304, 0.0002], ["Si", 0.3305, 0.664, 0.9996], ["Si", 0.3338, 0.1673, 0.9996], ["Si", 0.4994, 0.502, 0.9987], ["Si", 0.6652, 0.8336, 0.9999], ["Si", 0.4976, 0.0001, 0.0013], ["Si", 0.6671, 0.3352, 0.0013], ["Si", 0.8303, 0.6648, 0.9988], ["Si", 0.8317, 0.1686, 0.0008], ["C", 0.1654, 0.6666, 0.0133], ["C", 0.3314, 0.0001, 0.0146], ["C", 0.1651, 0.1661, 0.0137], ["C", 0.3304, 0.4981, 0.0136], ["C", 0.4965, 0.831, 0.0138], ["C", 0.4992, 0.335, 0.0133], ["C", 0.666, 0.6672, 0.0139], ["C", 0.8325, 0.0016, 0.0134], ["C", 0.6659, 0.1674, 0.015], ["C", 0.8331, 0.5015, 0.0147], ["C", 0.9972, 0.8347, 0.0129], ["C", 0.9984, 0.3348, 0.0142], ["Si", 0.1668, 0.6668, 0.0564], ["Si", 0.3328, 0.0, 0.0566], ["Si", 0.1663, 0.1663, 0.0563], ["Si", 0.3329, 0.4996, 0.0563], ["Si", 0.4987, 0.8321, 0.0564], ["Si", 0.4996, 0.3337, 0.0562], ["Si", 0.6666, 0.6665, 0.0562], ["Si", 0.8335, 0.9999, 0.0563], ["Si", 0.6667, 0.1669, 0.0569], ["Si", 0.8335, 0.5004, 0.0568], ["Si", 0.9991, 0.8339, 0.0559], ["Si", 0.9996, 0.3337, 0.0567], ["C", 0.1667, 0.5, 0.0706], ["C", 0.3333, 0.8333, 0.0706], ["C", 0.1667, 1.0, 0.0706], ["C", 0.3333, 0.3333, 0.0706], ["C", 0.5, 0.6667, 0.0706], ["C", 0.5, 0.1667, 0.0706], ["C", 0.6667, 0.5, 0.0706], ["C", 0.8333, 0.8333, 0.0706], ["C", 0.6667, 1.0, 0.0706], ["C", 0.8333, 0.3333, 0.0706], ["C", 0.0, 0.6667, 0.0706], ["C", 0.0, 0.1667, 0.0706], ["Si", 0.1667, 0.5, 0.1132], ["Si", 0.3333, 0.8333, 0.1132], ["Si", 0.1667, 1.0, 0.1132], ["Si", 0.3333, 0.3333, 0.1132], ["Si", 0.5, 0.6667, 0.1132], ["Si", 0.5, 0.1667, 0.1132], ["Si", 0.6667, 0.5, 0.1132], ["Si", 0.8333, 0.8333, 0.1132], ["Si", 0.6667, 1.0, 0.1132], ["Si", 0.8333, 0.3333, 0.1132], ["Si", 0.0, 0.6667, 0.1132], ["Si", 0.0, 0.1667, 0.1132], ["C", 0.1667, 0.6667, 0.1274], ["C", 0.3333, 0.0, 0.1274], ["C", 0.1667, 0.1667, 0.1274], ["C", 0.3333, 0.5, 0.1274], ["C", 0.5, 0.8333, 0.1274], ["C", 0.5, 0.3333, 0.1274], ["C", 0.6667, 0.6667, 0.1274], ["C", 0.8333, 0.0, 0.1274], ["C", 0.6667, 0.1667, 0.1274], ["C", 0.8333, 0.5, 0.1274], ["C", 0.0, 0.8333, 0.1274], ["C", 0.0, 0.3333, 0.1274], ["Si", 0.1667, 0.6667, 0.1698], ["Si", 0.3333, 0.0, 0.1698], ["Si", 0.1667, 0.1667, 0.1698], ["Si", 0.3333, 0.5, 0.1698], ["Si", 0.5, 0.8333, 0.1698], ["Si", 0.5, 0.3333, 0.1698], ["Si", 0.6667, 0.6667, 0.1698], ["Si", 0.8333, 0.0, 0.1698], ["Si", 0.6667, 0.1667, 0.1698], ["Si", 0.8333, 0.5, 0.1698], ["Si", 0.0, 0.8333, 0.1698], ["Si", 0.0, 0.3333, 0.1698], ["C", 1.0, 0.5, 0.1838], ["C", 0.1667, 0.8333, 0.1838], ["C", 0.0, 0.0, 0.1838], ["C", 0.1667, 0.3333, 0.1838], ["C", 0.3333, 0.6667, 0.1838], ["C", 0.3333, 0.1667, 0.1838], ["C", 0.5, 0.5, 0.1838], ["C", 0.6667, 0.8333, 0.1838], ["C", 0.5, 1.0, 0.1838], ["C", 0.6667, 0.3333, 0.1838], ["C", 0.8333, 0.6667, 0.1838], ["C", 0.8333, 0.1667, 0.1838], ["Si", 1.0, 0.5, 0.2264], ["Si", 0.1667, 0.8333, 0.2264], ["Si", 0.0, 0.0, 0.2264], ["Si", 0.1667, 0.3333, 0.2264], ["Si", 0.3333, 0.6667, 0.2264], ["Si", 0.3333, 0.1667, 0.2264], ["Si", 0.5, 0.5, 0.2264], ["Si", 0.6667, 0.8333, 0.2264], ["Si", 0.5, 1.0, 0.2264], ["Si", 0.6667, 0.3333, 0.2264], ["Si", 0.8333, 0.6667, 0.2264], ["Si", 0.8333, 0.1667, 0.2264], ["C", 0.1667, 0.6667, 0.2406], ["C", 0.3333, 0.0, 0.2406], ["C", 0.1667, 0.1667, 0.2406], ["C", 0.3333, 0.5, 0.2406], ["C", 0.5, 0.8333, 0.2406], ["C", 0.5, 0.3333, 0.2406], ["C", 0.6667, 0.6667, 0.2406], ["C", 0.8333, 0.0, 0.2406], ["C", 0.6667, 0.1667, 0.2406], ["C", 0.8333, 0.5, 0.2406], ["C", 0.0, 0.8333, 0.2406], ["C", 0.0, 0.3333, 0.2406], ["H", 0.1667, 0.6667, 0.2647], ["H", 0.3333, 0.0, 0.2647], ["H", 0.1667, 0.1667, 0.2647], ["H", 0.3333, 0.5, 0.2647], ["H", 0.5, 0.8333, 0.2647], ["H", 0.5, 0.3333, 0.2647], ["H", 0.6667, 0.6667, 0.2647], ["H", 0.8333, 0.0, 0.2647], ["H", 0.6667, 0.1667, 0.2647], ["H", 0.8333, 0.5, 0.2647], ["H", 0.0, 0.8333, 0.2647], ["H", 0.0, 0.3333, 0.2647], ["Ga", 0.2119, 0.6652, 0.6851], ["Zr", 0.8144, 0.2088, 0.809], ["Zr", 0.1245, 0.3679, 0.8645], ["O", 0.6755, 0.9886, 0.7112], ["Ga", 0.0148, 0.8039, 0.8875], ["O", 0.1734, 0.2942, 0.753], ["Zr", 0.5299, 0.229, 0.7826], ["Ga", 0.4639, 0.7162, 0.8708], ["Ga", 0.3789, 0.3953, 0.7476], ["O", 0.9516, 0.2517, 0.7084], ["O", 0.0091, 0.0198, 0.9601], ["O", 0.216, 0.5027, 0.7032], ["O", 0.1724, 0.3263, 0.6545], ["O", 0.8098, 0.9816, 0.8153], ["O", 0.0449, 0.7134, 0.8137], ["O", 0.1803, 0.8066, 0.8715], ["Ga", 0.0175, 0.1715, 0.6778], ["O", 0.2689, 0.5929, 0.8695], ["O", 0.0358, 0.6224, 0.7051], ["O", 0.5072, 0.0122, 0.9651], ["O", 0.7501, 0.3665, 0.7973], ["O", 0.6791, 0.8317, 0.6525], ["O", 0.3333, 0.1661, 0.6538], ["O", 0.0933, 0.0776, 0.704], ["Zr", 0.5299, 0.7752, 0.7327], ["O", 0.7767, 0.7014, 0.8056], ["Ga", 0.3224, 0.9824, 0.8877], ["O", 0.8793, 0.6102, 0.7616], ["Ga", 0.0554, 0.6589, 0.746], ["O", 0.7179, 0.3127, 0.709], ["O", 0.5252, 0.9061, 0.8571], ["O", 0.3925, 0.3657, 0.705], ["O", 0.7713, 0.53, 0.8471], ["Ga", 0.1844, 0.0089, 0.675], ["Ga", 0.3601, 0.9287, 0.7374], ["O", 0.1638, 0.8383, 0.9632], ["Ga", 0.8421, 0.5191, 0.9385], ["O", 0.5955, 0.0894, 0.8039], ["Ga", 0.828, 0.8734, 0.7853], ["O", 0.6834, 0.3394, 0.9646], ["O", 0.9957, 0.5064, 0.6527], ["Ga", 0.8313, 0.4328, 0.873], ["O", 0.0754, 0.3761, 0.9115], ["Ga", 0.4313, 0.9549, 0.8237], ["O", 0.749, 0.2368, 0.855], ["O", 0.6617, 0.8348, 0.9636], ["O", 0.8175, 0.653, 0.6518], ["Ga", 0.6438, 0.0757, 0.8772], ["O", 0.8378, 0.1423, 0.654], ["O", 0.7626, 0.359, 0.9116], ["Ga", 0.1723, 0.9994, 0.9478], ["Ga", 0.7389, 0.6845, 0.8469], ["Ga", 0.9613, 0.0379, 0.8456], ["O", 0.3113, 0.7583, 0.8172], ["Ga", 0.721, 0.6048, 0.7445], ["O", 0.2893, 0.3203, 0.8566], ["Ga", 0.3471, 0.4825, 0.6791], ["O", 0.828, 0.6502, 0.9625], ["O", 0.7384, 0.5922, 0.7036], ["O", 0.334, 0.0346, 0.799], ["O", 0.0218, 0.9653, 0.7719], ["O", 0.5191, 0.6559, 0.6975], ["Ga", 0.1397, 0.1078, 0.7445], ["O", 0.2624, 0.4876, 0.8119], ["Ga", 0.4042, 0.4631, 0.8274], ["Ga", 0.7617, 0.1786, 0.7279], ["O", 0.5345, 0.119, 0.7432], ["Ga", 0.1333, 0.9009, 0.7953], ["O", 0.497, 0.5124, 0.9623], ["Zr", 0.8377, 0.491, 0.6811], ["O", 0.3281, 0.0336, 0.7039], ["O", 0.116, 0.0229, 0.8298], ["O", 0.5732, 0.4174, 0.7529], ["Ga", 0.3038, 0.634, 0.784], ["O", 0.9985, 0.5042, 0.9623], ["O", 0.3631, 0.7992, 0.7091], ["O", 0.3269, 0.1602, 0.9629], ["O", 0.5459, 0.6309, 0.8458], ["O", 0.8323, 0.1729, 0.9633], ["O", 0.1654, 0.8396, 0.6552], ["O", 0.4286, 0.8248, 0.7647], ["O", 0.8851, 0.8439, 0.8666], ["Zr", 0.9665, 0.16, 0.9274], ["O", 0.5166, 0.999, 0.6533], ["Ga", 0.8512, 0.5684, 0.8051], ["O", 0.9941, 0.229, 0.8326], ["Ga", 0.6634, 0.6603, 0.673], ["O", 0.1219, 0.5403, 0.7609], ["O", 0.5001, 0.0587, 0.9056], ["Ga", 0.1582, 0.6647, 0.8441], ["O", 0.1626, 0.9789, 0.907], ["O", 0.7644, 0.0928, 0.91], ["O", 0.0146, 0.0141, 0.6525], ["O", 0.6753, 0.3485, 0.6529], ["O", 0.3173, 0.6436, 0.6533], ["Ga", 0.5226, 0.6769, 0.944], ["Ga", 0.662, 0.9857, 0.6705], ["O", 0.3241, 0.6461, 0.9609], ["Zr", 0.4829, 0.2373, 0.7091], ["O", 0.5446, 0.7151, 0.9056], ["Ga", 0.3038, 0.1682, 0.8353], ["O", 0.0171, 0.1375, 0.8852], ["O", 0.7196, 0.7801, 0.7509], ["O", 0.5013, 0.5102, 0.6514], ["O", 0.4393, 0.3233, 0.8104], ["O", 0.4015, 0.0855, 0.8535], ["O", 0.3427, 0.1927, 0.7507], ["O", 0.4199, 0.5799, 0.7582], ["O", 0.1421, 0.3246, 0.963], ["Ga", 0.1527, 0.4897, 0.9452], ["O", 0.178, 0.8486, 0.7552], ["Ga", 0.094, 0.39, 0.7341], ["Zr", 0.6524, 0.1635, 0.9388], ["O", 0.8448, 0.2041, 0.7649], ["O", 0.0054, 0.478, 0.852], ["O", 0.9208, 0.6228, 0.9026]]}, "definitions": "The barrier for holes is the channel's valence edge less the insulator's, and that for electrons is the insulator's conduction edge less the channel's. By our own rule, the glass's valence edge passes over one filled level for every 20 anions, which in oxides usually puts it 0.2 to 0.7 eV under the highest, and with nitrogen can put it further. Its conduction edge passes over up to as many empty levels that are spread over fewer than ten atoms.", "run_times": ["r²SCAN and HSE06 on the channel's crystal (8 atoms): 8 s on 16 vCPUs (Intel Xeon).", "melt, quench and vibrations of the glass with PET-MAD, 6 runs (117 atoms): 2,547 to 2,969 s each on 4 vCPUs (AMD EPYC).", "r²SCAN relaxation of the glass in the DFT code, 6 runs (117 atoms): 190 to 483 s each on 16 vCPUs (AMD EPYC, Intel Xeon).", "levels of the glass in the DFT code, once with HSE06 and twice with dielectric-dependent PBE0, 6 runs (117 atoms): 322 to 690 s each on 16 vCPUs (AMD EPYC, Intel Xeon).", "melt and quench of the insulator on the channel with PET-MAD, 10 runs (284 atoms): 538 to 1,814 s each on 16 vCPUs (AMD EPYC, Intel Xeon).", "r²SCAN relaxation of the stack in the DFT code, 10 runs (380 atoms): 202 to 632 s each on 16 vCPUs (Intel Xeon)."]}